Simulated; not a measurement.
{"formula": "TlSnBr2F", "space_group": "P2_1/m", "property": "effective masses", "method": {"name": "r²SCAN+rVV10 without spin–orbit coupling or phonons, as the bare bands' conductivity masses, averaged over each edge's carriers at 300 K", "program": "The DFT code and BoltzTraP2 26.3.1", "known_error": "In our tests against HSE06 with spin–orbit coupling, r²SCAN's mean masses were 8% off for the electrons of 12 semiconductors and 13% off for the holes of nine, which were mostly too light."}, "notes": ["The layers lie in the ab plane.", "A carrier's mass is the harmonic mean over directions.", "The distance to the next band is the least at one k-point, among the states within 0.1 eV of the edge.", "Spin–orbit coupling on its heavy atoms can change the masses markedly.", "Coordinates of k are in the reciprocal axes of the conventional cell.", "The remaining notes are on the crystal's structure and ground state.", "Without spin–orbit coupling, the gap in r²SCAN+rVV10 of a halide of Tl or Pb is typically about 10% too narrow.", "With spin–orbit coupling a gap in r²SCAN+rVV10 is usually too narrow, so it needn't be nearer the real one than the gap without."], "caution": "Some of these results are doubtful; see the notes after them.", "values": {"electron_mass_mₑ": 0.42, "electron_masses_by_direction_mₑ": {"along b": 0.34, "at 15° from a": 0.44, "at 15° from the normal to the ab plane": 0.51}, "electron_mass_within_layers_mₑ": 0.38, "electron_density_of_states_mass_mₑ": 0.73, "effective_density_of_conduction_states_at_300_K_per_cm3": 1.6e+19, "conduction_bottom_at": "zone-boundary point k = (0, 0.5, 0.5)", "distance_to_the_next_conduction_band_eV": 0.0, "hole_mass_mₑ": 1.0, "hole_masses_by_direction_mₑ": {"along b": 0.6, "at 17° from [10−1]": 0.87, "at 15° from [101]": 5.8}, "hole_mass_within_layers_mₑ": 0.74, "hole_density_of_states_mass_mₑ": 2.3, "effective_density_of_valence_states_at_300_K_per_cm3": 9e+19, "valence_top_at": "Γ", "distance_to_the_next_valence_band_eV": 0.02}, "structure": {"cell": {"a": 8.053, "b": 4.293, "c": 8.325, "beta": 108.12}, "sites": [["Tl", "2e", 0.1653, 0.25, 0.3698], ["Sn", "2e", 0.6403, 0.25, 0.1667], ["Br", "2e", 0.1343, 0.25, 0.8892], ["Br", "2e", 0.5376, 0.25, 0.6971], ["F", "2e", 0.8155, 0.25, 0.4059]], "relaxed_in": "r²SCAN+rVV10", "starting_structure": "a calculated one from the Alexandria database"}, "ground_state": {"method": "r²SCAN+rVV10", "program": "dft", "energy_above_hull_meV_per_atom": 24, "magnetic_order": "none"}, "notes_on_the_results": {"notes": ["With spin–orbit coupling the valence top is at a point near k = (0.06, 0, 0.19), so the holes' masses may differ from these."]}, "run_times": {"this_property": ["r²SCAN+rVV10 single point with band energies, 6 runs (10 atoms, 36 k-points): from 7 s (bands at 63 k-points) to 15 s (bands at 277 k-points) on 16 vCPUs (Intel Xeon), summing to 67 s.", "r²SCAN+rVV10 single point with band energies (10 atoms, 36 k-points, bands at 2 k-points): 5 s on 4 vCPUs (AMD EPYC).", "BoltzTraP2, band interpolation and Boltzmann transport (10 atoms, 4 bands, 701 irreducible k-points): 26 s on 4 vCPUs (Intel Xeon).", "Together these used 20 vCPU-minutes."]}}